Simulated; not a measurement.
{"formula": "Sc4Np4O11", "space_group": "Pm", "property": "magnetic ground state among collinear orders", "method": {"name": "r²SCAN", "program": "dft", "known_error": "On compounds of Ce, Yb and the actinides in our tests, it told rightly whether a magnet has a net moment or is an antiferromagnet in 29 of 41, and gave moments to 30 of 43 that have no magnetic order."}, "notes": ["The moments are spins alone, and a site's is that within a sphere whose radius is about 0.4 of its atom's shortest bond.", "A label such as Np1 counts that element's sites, in the structure's order.", "The values with spin–orbit coupling rest on a further run, with no atom moved and the spins started along c. All the others leave it out. A small change in an actinide's spin doesn't show that the coupling matters little.", "A partly filled 5f shell has several states in r²SCAN, and a calculation can end in one that is up to 0.1 eV per atom above the lowest, with another gap and another ranking of the magnetic orders.", "The moments on neptunium are the spins alone, without the orbital moment, which opposes the spin and is usually as large or larger. The real moments on neptunium, and their order, may be quite different, or they may vanish.", "The fillings of the 5f orbitals in these states weren't compared, so some of the difference between them may not be a coupling of the spins.", "r²SCAN puts the filled 5f levels of neptunium too high and the empty ones too low, so the real gap may be much wider than r²SCAN's, as it was by 1.5 to 2 eV in our tests of three dioxides."], "caution": "Some of these results are doubtful; see the notes after them.", "structure": {"cell": {"a": 5.587, "b": 7.974, "c": 5.797, "beta": 90.15}, "sites": [["Sc", "2c", 0, 0.25, 0], ["Sc", "2c", 0.4973, 0.2507, 0.5003], ["Np", "1a", 0.0067, 0, 0.553], ["Np", "1a", 0.4902, 0, 0.0529], ["Np", "1b", 0.5278, 0.5, 0.9471], ["Np", "1b", 0.9912, 0.5, 0.45], ["O", "1a", 0.602, 0, 0.4636], ["O", "1a", 0.8916, 0, 0.9614], ["O", "1b", 0.3927, 0.5, 0.5348], ["O", "2c", 0.1867, 0.2003, 0.3062], ["O", "2c", 0.3059, 0.1975, 0.8072], ["O", "2c", 0.6884, 0.2994, 0.1922], ["O", "2c", 0.8071, 0.301, 0.6919]], "relaxed_in": "r²SCAN", "starting_structure": "a calculated one from the Open Quantum Materials Database"}, "values": {"magnetic_order": "antiferromagnetic", "kind_of_order_is_decided_in_this_method": true, "net_moment_μB_per_formula_unit": 0.0, "site_moments_μB": {"Np1": [3.33, -3.33], "Np2": [3.32, -3.32], "Np3": [3.37, -3.37], "Np4": [3.3, -3.3]}, "with_spin_orbit": {"sizes_of_spin_moments_μB": {"Np": 3.19}}, "without_it_on_the_same_k_points": {"sizes_of_spin_moments_μB": {"Np": 3.33}}, "list_of_orders": [{"order": "the ground state's order (spins opposed in none of the Np3–Np4 pairs at 3.86 Å, none at 3.90 Å, none of the Np1–Np2 pairs at 3.95 Å, half of the Np1–Np4 pairs at 4.04 Å, half of the Np1–Np3 pairs at 5.32 Å, half of the Np2–Np4 pairs at 5.40 Å and half of the Np1–Np3 pairs at 5.44 Å)", "energy_meV_per_magnetic_atom": -82}, {"order": "spins opposed in none of the Np3–Np4 pairs at 3.86 Å, none at 3.90 Å, all of the Np1–Np2 pairs at 3.95 Å, all of the Np1–Np4 pairs at 4.04 Å, all of the Np1–Np3 pairs at 5.32 Å, half of the Np2–Np4 pairs at 5.40 Å and none of the Np1–Np3 pairs at 5.44 Å", "energy_meV_per_magnetic_atom": -80}, {"order": "spins opposed in none of the Np3–Np4 pairs at 3.86 Å, none at 3.90 Å, none of the Np1–Np2 pairs at 3.95 Å, all of the Np1–Np4 pairs at 4.04 Å, all of the Np1–Np3 pairs at 5.32 Å, half of the Np2–Np4 pairs at 5.40 Å and none of the Np1–Np3 pairs at 5.44 Å", "energy_meV_per_magnetic_atom": -80}, {"order": "spins opposed in none of the Np3–Np4 pairs at 3.86 Å, all at 3.90 Å, all of the Np1–Np2 pairs at 3.95 Å, all of the Np1–Np4 pairs at 4.04 Å, all of the Np1–Np3 pairs at 5.32 Å, all of the Np2–Np4 pairs at 5.40 Å and all of the Np1–Np3 pairs at 5.44 Å", "energy_meV_per_magnetic_atom": -77}, {"order": "parallel spins", "energy_meV_per_magnetic_atom": 0}]}, "ground_state": {"method": "r²SCAN", "program": "dft", "energy_above_hull_meV_per_atom": 48}, "notes_on_the_results": {"notes": ["By their coarse meshes of k-points, the list's energies can be several meV off.", "Spins are parallel out to 3.96 Å, and opposed in half of the Np1–Np4 pairs at 4.03 Å and in half of the Np2–Np3 pairs at 4.04 Å. The spins form (110) layers 2.2 to 2.4 Å apart, two up and two down. The pairs that O bridges at over 140° are Np–O–Np at 5.32 to 5.44 Å (155 to 156°), half opposed.", "This is the lowest state found from 34 collinear starts. The list's distances and energies, per Np, are from rougher runs with fewer k-points, on the structure relaxed from parallel spins. With the two compared states relaxed and with the full k-points, this state lies 85 meV per Np below parallel spins. The list leaves out further states, from −79 up."]}}